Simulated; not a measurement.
{"material": "amorphous Hf₀.₉La₀.₁O₁.₉₅ on GaN", "family": "amorphous insulators on GaN and silicon carbide", "design": {"channel": "GaN", "host": "Hf", "guest": "La", "share": 0.1, "nitrogen": 0}, "what": "band alignment of amorphous Hf₀.₉La₀.₁O₁.₉₅ on GaN(0001)", "method": "The line-up is the mean of 10 stacks in r²SCAN, and the insulator's edges are the median of 6 vibrating cells in dielectric-dependent PBE0. All were quenched with the learned potential PET-MAD. The channel's edges are HSE06's, with spin–orbit coupling. The code is our DFT code, but for the channel's lattice and spin–orbit shift and the permittivity, which are VASP's. The interfaces are abrupt, with no interlayer. A stack has a gap if r²SCAN gives it over 0.3 eV at its one k-point. The others are averaged in, and the barriers are unsound if they are the majority. The optical permittivity is from r²SCAN in VASP.", "check_against_measurements": {"summary": "Barriers for holes were compared with 18 photoemission values from three groups, mostly of simple oxides on GaN. A change of insulator within one group's values was 0.63 eV off, against 1.03 eV for predicting no change, but among the metal oxides alone it was hardly better than predicting no change. Barriers for electrons failed the same check (1.6 eV off, no better than no change), and oxynitrides, the interface's own dipole and the other properties are unchecked.", "properties": {"barrier for holes": {"bar": "missed, with an error in a change of 0.63 eV, where 0.5 was allowed and predicting no change gives 1.03", "least_change_taken_as_resolved": "0.65 eV"}}, "failed": {"barrier for electrons": "an error in a change of 1.63 eV, against a bar of 0.50 and 1.60 for predicting no change"}}, "known_limit": "Against 12 measured cases on GaN and SiC, ten of this method's conduction edges were within about 0.8 eV, as often high as low. MgO's was about 3 eV too low, and that of an oxide of Al and Ti 1.5 eV too high. So a change in the barrier for electrons between insulators was no better than predicting none.", "caveats": ["By our own rule, a cell is partly crystallised if its cations' strongest Bragg peak is over half a perfect crystal's. Glassy ones have 0.15 to 0.4 of it, and some lie between.", "The hybrid's gaps of these glasses can miss those of real films by about 2 eV either way. Silica's is 9.9 eV against a measured 8.9 (Afanas'ev and Stesmans, 2000), and MgO's barriers on GaN are 2.3 eV for holes and 0.1 for electrons, against a measured 1.2 and 2.8 (Supardan and colleagues, 2019)."], "against_photoemission": "This very pair wasn't compared. In the check's HfO₂ on GaN, the barrier for holes is 0.31 eV above the median of 2 series of measurements (whose values span 1.3 eV). This design may miss by another amount.", "percent_of_stacks_with_a_gap": 100.0, "channel_gap_ev": 3.154, "values": {"electron_barrier_ev": 1.758, "hole_barrier_ev": 1.165, "insulator_gap_ev": 6.077, "density_g_cm3": 8.592, "optical_permittivity": 4.111}, "standard_errors_of_sampling": {"electron_barrier_ev": 0.098, "hole_barrier_ev": 0.087, "insulator_gap_ev": 0.053, "density_g_cm3": 0.15, "optical_permittivity": 0.062}, "partly_crystallised_but_counted_with_the_rest": {"stacks": "0 of 10", "cells_of_the_glass": "0 of 6"}, "definitions": "The barrier for holes is the channel's valence edge less the insulator's, and that for electrons is the insulator's conduction edge less the channel's. By our own rule, the glass's valence edge passes over one filled level for every 20 anions, which in oxides usually puts it 0.2 to 0.7 eV under the highest, and with nitrogen can put it further. Its conduction edge passes over up to as many empty levels that are spread over fewer than ten atoms.", "run_times": ["r²SCAN and HSE06 on the channel's crystal in our DFT code (4 atoms): 11 s on 16 vCPUs (Intel Xeon).", "melt, quench and vibrations of the glass with PET-MAD, 6 runs (106 atoms): 1,339 to 1,938 s each on 4 vCPUs (AMD EPYC).", "r²SCAN relaxation of the glass in our DFT code, 6 runs (106 atoms): 173 to 441 s each on 16 vCPUs (AMD EPYC, Intel Xeon).", "levels of the glass in our DFT code, once with HSE06 and twice with dielectric-dependent PBE0, 6 runs (106 atoms): 516 to 2,639 s each on 16 vCPUs (AMD EPYC, Intel Xeon).", "melt and quench of the insulator on the channel with PET-MAD, 10 runs (283 atoms): 720 to 1,614 s each on 16 vCPUs (AMD EPYC, Intel Xeon).", "r²SCAN relaxation of the stack in our DFT code, 10 runs (373 atoms): 406 to 977 s each on 16 vCPUs (AMD EPYC, Intel Xeon)."]}